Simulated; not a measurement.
{"series": "The ions of ZrH₂₋ₙClₙ, in the gas", "what_changes": "the number of H ligands that Cl replaces, n", "about": "These values are gathered from the members' own records, and the series may have further members that aren't given here. A pair of members is compared in the methods that have both. The methods disagree on it if two put it in opposite orders, each by more than any stated margin, and it's otherwise too close to tell if one is within that margin. Signs are counted likewise. A percentage is null where the mean size is within the margin. Agreement between methods doesn't show that they're right.", "quantities": [{"quantity": "the vertical ionisation energy, in eV", "methods_and_checks": ["Single points in PySCF, in a triple-zeta basis with diffuse functions (quadruple zeta for CCSD(T)), on ωB97X-D3(BJ) structures, with a shared spin–orbit shift and, unless the value is vertical, zero-point energy. A member may never have been made. The check that follows covers only the members that are marked as within it. On 24 measured vertical ionisation energies of transition metals' compounds (d⁰ and d¹⁰ halides and oxides, metallocenes and two carbonyls), ωB97M-V is off by a mean of 0.22 eV (2.3%), which passes the limit of 5% that was set beforehand, as do its trends."], "members": [{"member": "ZrH2", "ωB97M-V": 6.93, "PBE0-D3(BJ)": 7.09, "r²SCAN-D4": 7.21, "B2GP-PLYP-D3(BJ)": 7.02, "CCSD(T)": 7.02}, {"member": "ZrHCl", "ωB97M-V": 7.17, "PBE0-D3(BJ)": 7.3, "r²SCAN-D4": 7.36, "B2GP-PLYP-D3(BJ)": 7.25, "CCSD(T)": 7.27}, {"member": "ZrCl2", "note": "It's within the check. The lowest state of ZrCl2⁺ at the neutral's structure differs from the neutral's by more than one electron's orbital, so a spectrum's first strong band may be another's.", "ωB97M-V": 7.42, "PBE0-D3(BJ)": 7.54, "r²SCAN-D4": 7.58, "B2GP-PLYP-D3(BJ)": 7.51, "CCSD(T)": 7.57}], "agreement": {"margin": 0.05, "all methods": {"on_each_member's_sign": {"agree": 3, "disagree": 0}, "on_each_pair's_order": {"agree": 3, "disagree": 0}}, "PBE0-D3(BJ) against ωB97M-V": {"on_each_member's_sign": {"agree": 3, "disagree": 0}, "on_each_pair's_order": {"agree": 3, "disagree": 0}, "mean_difference": 0.137, "mean_absolute_difference_as_percent_of_the_mean_size": 1.9, "mean_absolute_difference_in_changes_between_members_as_percent_of_their_mean_size": 8.2}, "r²SCAN-D4 against ωB97M-V": {"on_each_member's_sign": {"agree": 3, "disagree": 0}, "on_each_pair's_order": {"agree": 3, "disagree": 0}, "mean_difference": 0.21, "mean_absolute_difference_as_percent_of_the_mean_size": 2.9, "mean_absolute_difference_in_changes_between_members_as_percent_of_their_mean_size": 24.5}, "B2GP-PLYP-D3(BJ) against ωB97M-V": {"on_each_member's_sign": {"agree": 3, "disagree": 0}, "on_each_pair's_order": {"agree": 3, "disagree": 0}, "mean_difference": 0.0867, "mean_absolute_difference_as_percent_of_the_mean_size": 1.2, "mean_absolute_difference_in_changes_between_members_as_percent_of_their_mean_size": 2.0}, "CCSD(T) against ωB97M-V": {"on_each_member's_sign": {"agree": 3, "disagree": 0}, "on_each_pair's_order": {"agree": 3, "disagree": 0}, "mean_difference": 0.113, "mean_absolute_difference_as_percent_of_the_mean_size": 1.6, "mean_absolute_difference_in_changes_between_members_as_percent_of_their_mean_size": 12.2}}}, {"quantity": "the adiabatic ionisation energy, in eV", "methods_and_checks": ["Single points in PySCF, in a triple-zeta basis with diffuse functions (quadruple zeta for CCSD(T)), on ωB97X-D3(BJ) structures, with a shared spin–orbit shift and, unless the value is vertical, zero-point energy. A member may never have been made. Each ion has the lowest form that any start reached. Other isomers weren't searched for, and may lie lower. The check that follows covers only the members that are marked as within it. On 23 measured adiabatic ionisation energies of transition metals' compounds (small oxides, carbonyls, Cp compounds and three monofluorides), ωB97M-V is off by a mean of 0.22 eV (2.9%), which passes the limit of 5% that was set beforehand, as do its trends."], "members": [{"member": "ZrH2", "ωB97M-V": 6.87, "PBE0-D3(BJ)": 7.03, "r²SCAN-D4": 7.15, "B2GP-PLYP-D3(BJ)": 6.96, "CCSD(T)": 6.97}, {"member": "ZrHCl", "ωB97M-V": 7.01, "PBE0-D3(BJ)": 7.08, "r²SCAN-D4": 7.1, "B2GP-PLYP-D3(BJ)": 7.02, "CCSD(T)": 7.02}, {"member": "ZrCl2", "ωB97M-V": 7.2, "PBE0-D3(BJ)": 7.22, "r²SCAN-D4": 7.2, "B2GP-PLYP-D3(BJ)": 7.23, "CCSD(T)": 7.26}], "agreement": {"margin": 0.05, "all methods": {"on_each_member's_sign": {"agree": 3, "disagree": 0}, "on_each_pair's_order": {"agree": 1, "disagree": 0, "too_close_to_tell": 2}}, "PBE0-D3(BJ) against ωB97M-V": {"on_each_member's_sign": {"agree": 3, "disagree": 0}, "on_each_pair's_order": {"agree": 2, "disagree": 0, "too_close_to_tell": 1}, "mean_difference": 0.0833, "mean_absolute_difference_as_percent_of_the_mean_size": 1.2, "mean_absolute_difference_in_changes_between_members_as_percent_of_their_mean_size": 42.4}, "r²SCAN-D4 against ωB97M-V": {"on_each_member's_sign": {"agree": 3, "disagree": 0}, "on_each_pair's_order": {"agree": 1, "disagree": 0, "too_close_to_tell": 2}, "mean_difference": 0.123, "mean_absolute_difference_as_percent_of_the_mean_size": 1.8, "mean_absolute_difference_in_changes_between_members_as_percent_of_their_mean_size": 84.8}, "B2GP-PLYP-D3(BJ) against ωB97M-V": {"on_each_member's_sign": {"agree": 3, "disagree": 0}, "on_each_pair's_order": {"agree": 3, "disagree": 0}, "mean_difference": 0.0433, "mean_absolute_difference_as_percent_of_the_mean_size": 0.6, "mean_absolute_difference_in_changes_between_members_as_percent_of_their_mean_size": 24.2}, "CCSD(T) against ωB97M-V": {"on_each_member's_sign": {"agree": 3, "disagree": 0}, "on_each_pair's_order": {"agree": 2, "disagree": 0, "too_close_to_tell": 1}, "mean_difference": 0.0567, "mean_absolute_difference_as_percent_of_the_mean_size": 0.8, "mean_absolute_difference_in_changes_between_members_as_percent_of_their_mean_size": 27.3}}}, {"quantity": "the adiabatic electron affinity, in eV", "methods_and_checks": ["Single points in PySCF, in a triple-zeta basis with diffuse functions (quadruple zeta for CCSD(T)), on ωB97X-D3(BJ) structures, with a shared spin–orbit shift and, unless the value is vertical, zero-point energy. A member may never have been made. Each ion has the lowest form that any start reached. Other isomers weren't searched for, and may lie lower. The check that follows covers only the members that are marked as within it. On 36 measured adiabatic electron affinities of transition metals' compounds (mostly oxides and carbonyls, with only two halides), ωB97M-V is off by a mean of 0.20 eV (9.8%), which passes the limit of 12% that was set beforehand, as do its trends."], "members": [{"member": "ZrH2", "note": "It's within the check. In the reference determinant of B2GP-PLYP-D3(BJ), ZrH2⁻ is a mixture of spins (⟨S²⟩ is 1.32, against 0.75 for a pure doublet), which makes B2GP-PLYP-D3(BJ) less sure.", "ωB97M-V": 0.7, "PBE0-D3(BJ)": 0.61, "r²SCAN-D4": 0.63, "B2GP-PLYP-D3(BJ)": 0.58, "CCSD(T)": 0.86}, {"member": "ZrHCl", "ωB97M-V": 1.12, "PBE0-D3(BJ)": 0.92, "r²SCAN-D4": 0.95, "B2GP-PLYP-D3(BJ)": 1.05, "CCSD(T)": 1.22}, {"member": "ZrCl2", "ωB97M-V": 1.56, "PBE0-D3(BJ)": 1.27, "r²SCAN-D4": 1.33, "B2GP-PLYP-D3(BJ)": 1.47, "CCSD(T)": 1.58}], "agreement": {"margin": 0.05, "all methods": {"on_each_member's_sign": {"agree": 3, "disagree": 0}, "on_each_pair's_order": {"agree": 3, "disagree": 0}}, "PBE0-D3(BJ) against ωB97M-V": {"on_each_member's_sign": {"agree": 3, "disagree": 0}, "on_each_pair's_order": {"agree": 3, "disagree": 0}, "mean_difference": -0.193, "mean_absolute_difference_as_percent_of_the_mean_size": 17.2, "mean_absolute_difference_in_changes_between_members_as_percent_of_their_mean_size": 23.3}, "r²SCAN-D4 against ωB97M-V": {"on_each_member's_sign": {"agree": 3, "disagree": 0}, "on_each_pair's_order": {"agree": 3, "disagree": 0}, "mean_difference": -0.157, "mean_absolute_difference_as_percent_of_the_mean_size": 13.9, "mean_absolute_difference_in_changes_between_members_as_percent_of_their_mean_size": 18.6}, "B2GP-PLYP-D3(BJ) against ωB97M-V": {"on_each_member's_sign": {"agree": 3, "disagree": 0}, "on_each_pair's_order": {"agree": 3, "disagree": 0}, "mean_difference": -0.0933, "mean_absolute_difference_as_percent_of_the_mean_size": 8.3, "mean_absolute_difference_in_changes_between_members_as_percent_of_their_mean_size": 5.8}, "CCSD(T) against ωB97M-V": {"on_each_member's_sign": {"agree": 3, "disagree": 0}, "on_each_pair's_order": {"agree": 3, "disagree": 0}, "mean_difference": 0.0933, "mean_absolute_difference_as_percent_of_the_mean_size": 8.3, "mean_absolute_difference_in_changes_between_members_as_percent_of_their_mean_size": 16.3}}}, {"quantity": "the peak of the total cross section for ionisation by electrons, in Å²", "methods_and_checks": ["The binary-encounter-Bethe (BEB) model, on PySCF's Hartree–Fock orbitals with its threshold moved to DFT's ionisation energy, or on G₀W₀'s levels from ωB97X-D3(BJ). Both have core potentials beyond Ne. On 1 measured peak cross section of a transition metal's compound, BEB on Hartree–Fock's levels is off by 0.30 Å² (2.0%), but that is too few to judge."], "members": [{"member": "ZrH2", "BEB on Hartree–Fock's levels": 7.0, "BEB on G₀W₀'s levels": 7.71}, {"member": "ZrHCl", "BEB on Hartree–Fock's levels": 9.06, "BEB on G₀W₀'s levels": 10.1}, {"member": "ZrCl2", "BEB on Hartree–Fock's levels": 11.1, "BEB on G₀W₀'s levels": 12.5}], "agreement": {"BEB on G₀W₀'s levels against BEB on Hartree–Fock's levels": {"on_each_member's_sign": {"agree": 3, "disagree": 0}, "on_each_pair's_order": {"agree": 3, "disagree": 0}, "mean_difference": 1.05, "mean_absolute_difference_as_percent_of_the_mean_size": 11.6, "mean_absolute_difference_in_changes_between_members_as_percent_of_their_mean_size": 16.8}}}, {"quantity": "the mean static electronic polarisability, in Å³", "methods_and_checks": ["ωB97M-V without its VV10 term, in PySCF, with all electrons in x2c-TZVPPall and diffuse functions. The polarisability is the electronic part alone, from the dipole in small static fields. The check that follows covers only the members that are marked as within it. On 16 measured polarisabilities (of hydrides, halides, three metallocenes and OsO4), ωB97M-V is off by a mean of 0.31 Å³ (3.6%), which passes the limit of 6% that was set beforehand, as do its trends."], "members": [{"member": "ZrH2", "ωB97M-V": 12.6}, {"member": "ZrHCl", "ωB97M-V": 13.4}, {"member": "ZrCl2", "ωB97M-V": 13.9}]}]}